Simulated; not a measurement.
{"material": "amorphous Zn₅₆Ge₃₀Sn₁₄ oxide", "nominal_atomic_percent": {"Ge": 12.3, "O": 59.02, "Sn": 5.74, "Zn": 22.95}, "how_its_cells_were_made": "The learned potential PET-MAD-S 1.6 cooled 6 melts of about 100 atoms (starting temperature 3100 to 3600 K) at 69 to 80 K/ps, with its pressure corrected to DFT's, to 45% of their starting temperature, and then to 300 K in a few ps. VASP, in r²SCAN+rVV10 without spin, then relaxed each glass's atoms and volume at 0 K. Springs kept the hot anions from pairing. So fast a quench leaves more disorder than a real glass has, and the composition may really crystallise or unmix.", "cell": "Number 3 of 6. One cell's values scatter about the glass's.", "atoms_in_the_cell": {"Ge": 13, "O": 59, "Sn": 5, "Zn": 23}, "structure": {"method": "A learned potential's quench, last relaxed in r²SCAN+rVV10 by our DFT code.", "cubic_cell_side_angstrom": 10.78, "positions_angstrom": {"Ge": [[5.74, 3.74, 4.43], [2.83, 1.27, 5.88], [4.58, 9.44, 4.9], [9.88, 2.5, 6.9], [3.53, 8.16, 2.15], [0.92, 3.62, 4.72], [3.55, 7.96, 7.35], [2.01, 1.82, 10.5], [5.34, 2.48, 7.1], [5.02, 5.36, 8.71], [10.35, 8.55, 4.37], [4.73, 2.77, 1.37], [7.7, 5.42, 2.64]], "O": [[9.02, 3.96, 7.34], [0.71, 2.98, 6.43], [2.45, 7.46, 6.12], [8.96, 2.57, 1.98], [1.66, 0.1, 10.28], [10.31, 9.16, 8.28], [9.64, 10.65, 0.39], [9.39, 5.52, 2.1], [4.53, 9.33, 6.83], [3.65, 2.57, 6.71], [10.1, 1.3, 8.14], [4.01, 4.41, 1.56], [0.65, 0.24, 2.66], [4.89, 2.74, 3.28], [6.0, 1.16, 7.97], [4.8, 7.69, 4.79], [1.0, 3.58, 2.78], [7.29, 9.64, 1.37], [7.76, 0.94, 3.5], [6.23, 9.9, 4.35], [9.42, 6.8, 8.8], [9.21, 3.9, 10.29], [2.49, 2.91, 9.3], [7.13, 6.8, 3.49], [4.98, 10.19, 9.76], [5.01, 7.72, 1.26], [8.72, 8.99, 3.87], [7.43, 4.21, 3.97], [5.67, 4.04, 7.79], [2.48, 8.86, 0.91], [0.92, 5.27, 0.61], [0.98, 5.75, 8.34], [5.0, 5.14, 5.03], [10.75, 8.17, 0.11], [6.24, 2.51, 5.58], [10.28, 7.2, 5.57], [7.78, 9.68, 6.76], [6.45, 5.7, 9.7], [4.16, 0.45, 5.01], [9.02, 1.64, 5.62], [7.71, 1.54, 10.38], [3.12, 1.84, 1.18], [0.37, 8.25, 2.83], [5.8, 1.23, 1.56], [10.38, 9.97, 5.44], [9.97, 4.13, 4.61], [2.05, 2.15, 4.52], [5.38, 3.04, 10.5], [7.74, 6.58, 6.61], [4.85, 6.77, 7.62], [1.85, 5.07, 4.99], [3.75, 5.62, 9.85], [2.49, 8.29, 8.77], [2.1, 0.11, 6.87], [3.68, 9.48, 3.29], [0.41, 2.28, 0.29], [2.82, 6.7, 2.79], [7.25, 8.73, 9.29], [6.71, 4.81, 1.38]], "Sn": [[10.32, 3.83, 1.25], [0.52, 7.6, 9.05], [0.64, 9.84, 1.16], [8.29, 10.57, 5.09], [7.93, 0.78, 1.45]], "Zn": [[7.47, 6.91, 8.62], [8.92, 5.27, 5.8], [9.02, 8.16, 6.94], [7.0, 8.61, 2.94], [5.07, 5.81, 0.74], [6.02, 8.98, 0.08], [3.2, 9.7, 10.01], [8.94, 9.4, 9.86], [1.87, 1.62, 2.69], [6.26, 6.68, 5.43], [0.04, 6.81, 1.58], [8.77, 2.67, 3.93], [2.3, 4.95, 2.12], [0.32, 10.59, 7.25], [5.78, 1.2, 9.95], [7.25, 3.79, 10.51], [5.61, 0.85, 3.51], [9.81, 4.93, 8.81], [9.61, 1.69, 9.94], [1.04, 6.15, 6.36], [6.19, 9.94, 7.94], [3.4, 6.28, 4.65], [2.07, 4.72, 9.72]]}}, "density": {"method": "The volume that VASP's r²SCAN+rVV10 gave after the learned potential's quench.", "known_error": "It was 4% from the measured density (root mean square) in 45 oxide glasses and dense films.", "g_per_cm3": 5.28}, "thermal_conductivity": {"method": "Calculated by the harmonic theory of Allen and Feldman, in r²SCAN+rVV10 without spin, by our plane-wave PAW DFT code. That relaxed the cell's atoms again at its volume, to 0.003 eV/Å, and found its force constants by perturbation theory, at 500 eV and Γ. They were interpolated to 4×4×4 wavevectors, with the long-ranged forces of the Born charges. A mode's diffusivity sums its couplings to the others by the heat flux, and we gave that sum's delta function a Gaussian's standard deviation of 1 meV, which is four spacings of the lower half of the modes. The modes have Bose–Einstein statistics, and the structure is frozen at every temperature. Anharmonicity, the long free paths of sound waves, any electrons' heat and a film's interfaces are left out.", "known_error": "It usually reads low, and it failed its check on films. For about 55 bulk oxide glasses at room temperature, it gave a median 0.8 of the measured value, and 0.65 to 1.1 for eight in ten. About a quarter of those were measured as diffusivities, which we multiplied by our own heat capacities. For 19 oxide and nitride films the median was 0.8 too, but that range was 0.5 to 1.6, and it predicted the changes between one laboratory's films no better than assuming none. In–Zn and In–Ga–Zn oxides read 0.45 to 0.75, and no oxide of Hf or Zr could be checked. Other temperatures are nearly unchecked, and the cold values can be much lower still, as Si₃N₄'s was at 100 K.", "at_300_k_w_per_m_k": 0.76, "along_x_y_and_z_at_300_k_w_per_m_k": [0.746, 0.813, 0.722], "by_temperature_w_per_m_k": {"100 K": 0.456, "150 K": 0.586, "200 K": 0.668, "250 K": 0.723, "300 K": 0.76, "400 K": 0.806, "500 K": 0.831, "600 K": 0.846}}, "dielectric_response": {"method": "Perturbation theory in r²SCAN+rVV10 by our DFT code, on a shifted 2×2×2 mesh, with the ions' part from the harmonic modes at Γ. One soft mode can dominate that part in a cell.", "known_error": "These weren't themselves checked against measurements. In 356 oxide cells both constants were a median 2% above those of a method in VASP, whose static constant erred by about 25% against measured oxides. That one was 1.6 to 1.8 times too high for five of nine films with much La or Zr, and only 0.4 to 0.6 of the four highest measured constants, those of Nb₂O₅, SrTa₂O₆, LaLuO₃ and a bismuth borate.", "electronic_dielectric_constant": 3.74, "static_dielectric_constant": 11.3, "mean_born_charges_e": {"Ge": 3.42, "O": -1.92, "Sn": 3.89, "Zn": 2.16}}, "run_times": ["r²SCAN+rVV10 relaxation, perturbation theory with a field and Allen–Feldman sums in our DFT code (100 atoms): 644 s on 16 vCPUs (AMD EPYC)."]}